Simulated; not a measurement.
{"material": "Mg₃La on c-BN(001)", "family": "contacts to nitride semiconductors", "design": {"semiconductor": "c-BN", "face": "(001)", "contact": "Mg3La"}, "name": "Mg₃La on c-BN(001)", "semiconductor": "c-BN", "semiconductor_face": "(001)", "contact": "Mg3La", "contact_structure": "relaxed from COD 1539226", "contact_space_group": "Fm-3m", "spin": "none, so any magnetic order is left out", "terminating_element": null, "segregated_element": null, "method": "Periodic cells of alternating semiconductor and contact, each with two interfaces and its own orientation of the contact, which takes the strain. The learned potential PET-MAD chose each cell's endings and arrangement. Our DFT code then relaxed all but the semiconductor's middle in r²SCAN (PAW, 480 eV). A barrier joins r²SCAN's Fermi level to the bulk's HSE06 band edges through the electrostatic potential in that middle, with spin–orbit coupling in the valence edge. It and the interface energy are means of the cell's two interfaces. The interface energy is against the bulk semiconductor and the strained contact, whose strain energy is the learned potential's, at the chemical potentials given, which are in the middle of any range that is left free, and against the pure element for any added atoms. That with no reservoir has each cell at the potentials that favour it least, of those that the two crystals allow. A relaxation has settled once its forces are under 0.12 eV/Å and the next step promises under 0.03 eV, or once they are under 0.35 eV/Å and two steps have gained under 0.03 eV.", "check_against_measurements": {"summary": "This method failed its comparison with measurements on such contacts. Against published electron barriers of 13 contacts on GaN and AlN, it was 1.16 eV off (root mean square), though studies of n-type and p-type layers differ by more than that among themselves. Within one study, the difference between two contacts was 1.00 eV off, which is worse than the 0.42 eV of predicting none. AlGaN₂, BN, most compounds and interface energies are unchecked. That comparison came before the search was made to favour stoichiometric faces, and a rerun of most of its cases was still worse than predicting none. The calculated gaps of GaN and AlN are 3.15 and 5.61 eV, against a measured 3.43 (Liu et al., MRS Proceedings) and 6.02 (Physical Review B 82, 075208, 2010). So these values are this method's, and aren't known to be a real contact's.", "properties": {}}, "notes": ["with one cell, the barrier is that of the arrangement found, and another search could give a different one", "every interface is clean and at 0 K; the search lets the outer 3 to 4 Å of each crystal mix, which for a reactive metal can take up most or all of the contact, as that may be only 11 Å thick", "the search is short and can miss the lowest arrangement, and the barriers have no image lowering or band bending", "the k-mesh is shifted to leave out the zone's centre, so states at a band's very edge aren't sampled; a negative barrier means that the Fermi level lies in the band, and its size is rough", "VASP supplied the band edges' small steps from the k-mesh to the true extrema, and the spin–orbit shift", "in choosing the cells, any more or less N than a stoichiometric face has was priced at whichever end of the semiconductor's range of chemical potentials favours it least"], "electron_barrier_eV": 4.42, "hole_barrier_eV": 1.36, "hse06_band_gap_eV": 5.78, "interface_energy_J_per_m2": 2.87, "interface_energy_with_no_reservoir_J_per_m2": 2.94, "values_are": "means over the cells", "cells_without_a_result": 0, "barrier_standard_error_eV": 0.27, "barrier_standard_error_is": "from the 0.27 eV by which such a contact's cells usually scatter", "chemical_potentials_against_the_elements_eV": {"B": -1.32, "N": -1.32, "Mg": -0.1, "La": -0.31}, "cells": [{"contact_face": "(100)", "contact_strains_percent": [-3.7, -3.7], "area_angstrom2": 26.1, "formula": "B36La4Mg10N36", "electron_barrier_eV": 4.42, "hole_barrier_eV": 1.36, "interface_energy_J_per_m2": 2.87, "k_mesh": [6, 6, 1], "largest_force_eV_per_angstrom": 0.202, "relaxation_settled": true, "thickest_mixed_layer_angstrom": 0.0, "contact_atoms": 14, "contact_atoms_over_3.6_angstrom_from_the_semiconductors": 10, "structure_from_the_learned_potential": {"lattice_angstrom": [[5.11, 0.0, 0.0], [0.0, 5.11, 0.0], [0.014, -0.006, 31.414]], "species": ["Mg", "Mg", "Mg", "La", "B", "B", "N", "N", "N", "N", "B", "B", "B", "B", "N", "N", "N", "N", "B", "B", "B", "B", "N", "N", "N", "N", "B", "B", "B", "B", "N", "N", "N", "N", "B", "B", "B", "B", "N", "N", "N", "N", "B", "B", "B", "B", "N", "N", "N", "N", "B", "B", "B", "B", "N", "N", "N", "N", "B", "B", "B", "B", "N", "N", "N", "N", "B", "B", "B", "B", "N", "N", "N", "N", "B", "B", "La", "Mg", "Mg", "Mg", "La", "Mg", "Mg", "Mg", "La", "Mg"], "cartesian_positions_angstrom": [[1.27, 2.561, -10.866], [3.828, 5.117, -10.785], [1.272, 0.007, -9.317], [3.831, 2.554, -7.953], [2.182, 5.108, -6.967], [0.368, 5.109, -6.963], [2.565, 1.232, -6.309], [5.098, 1.234, -6.306], [2.564, 3.877, -6.306], [5.097, 3.877, -6.304], [1.278, 3.793, -5.429], [1.278, 1.315, -5.43], [3.832, 1.249, -5.424], [3.831, 3.86, -5.424], [3.831, 2.555, -4.526], [1.276, 2.554, -4.512], [1.276, -0.0, -4.507], [3.831, 5.109, -4.486], [2.561, 2.555, -3.615], [2.551, 0.0, -3.607], [5.102, 2.555, -3.614], [5.113, 0.0, -3.607], [2.555, 3.832, -2.71], [2.555, 1.278, -2.71], [5.11, 3.832, -2.71], [5.11, 1.278, -2.71], [3.832, 1.278, -1.807], [3.832, 3.832, -1.807], [1.278, 1.278, -1.807], [1.278, 3.832, -1.807], [3.832, 2.555, -0.903], [3.832, 5.11, -0.903], [1.278, 2.555, -0.903], [1.278, 5.11, -0.903], [0.0, 0.0, 0.0], [0.0, 2.555, 0.0], [2.555, 0.0, 0.0], [2.555, 2.555, 0.0], [0.0, 1.278, 0.903], [0.0, 3.832, 0.903], [2.555, 1.278, 0.903], [2.555, 3.832, 0.903], [1.278, 3.832, 1.807], [1.278, 1.278, 1.807], [3.832, 3.832, 1.807], [3.832, 1.278, 1.807], [1.278, 5.11, 2.71], [1.278, 2.555, 2.71], [3.832, 5.11, 2.71], [3.832, 2.555, 2.71], [2.553, 2.556, 3.612], [2.555, 0.0, 3.611], [0.003, 2.556, 3.611], [0.002, 0.0, 3.611], [2.552, 3.833, 4.511], [2.552, 1.278, 4.51], [0.003, 1.278, 4.509], [0.003, 3.832, 4.509], [3.834, 3.829, 5.407], [3.834, 1.28, 5.407], [1.278, 3.84, 5.417], [1.278, 1.272, 5.416], [3.833, 5.109, 6.284], [3.832, 2.554, 6.307], [1.277, 2.556, 6.312], [1.277, 0.001, 6.325], [5.083, 5.111, 7.224], [2.584, 5.11, 7.224], [2.515, 2.555, 7.232], [0.041, 2.555, 7.233], [2.602, 1.265, 8.105], [5.063, 3.845, 8.107], [5.064, 1.267, 8.107], [2.601, 3.844, 8.105], [3.831, 3.466, 8.768], [3.831, 1.642, 8.77], [1.275, 5.109, 9.751], [3.836, 2.554, 11.113], [3.838, 0.001, 12.603], [1.285, 2.547, 12.677], [3.839, 2.556, 14.665], [1.286, -0.006, 14.721], [3.842, -0.001, 16.613], [1.288, 2.554, 16.613], [1.282, -0.0, 18.564], [3.84, 2.551, 18.507]]}, "structure_relaxed_in_r2scan": {"lattice_angstrom": [[5.11, 0.0, 0.0], [0.0, 5.11, 0.0], [0.012, -0.007, 31.34]], "species": ["Mg", "Mg", "Mg", "La", "B", "B", "N", "N", "N", "N", "B", "B", "B", "B", "N", "N", "N", "N", "B", "B", "B", "B", "N", "N", "N", "N", "B", "B", "B", "B", "N", "N", "N", "N", "B", "B", "B", "B", "N", "N", "N", "N", "B", "B", "B", "B", "N", "N", "N", "N", "B", "B", "B", "B", "N", "N", "N", "N", "B", "B", "B", "B", "N", "N", "N", "N", "B", "B", "B", "B", "N", "N", "N", "N", "B", "B", "La", "Mg", "Mg", "Mg", "La", "Mg", "Mg", "Mg", "La", "Mg"], "cartesian_positions_angstrom": [[1.27, 2.562, -10.84], [3.825, 5.115, -10.686], [1.271, 0.006, -9.21], [3.831, 2.555, -7.962], [2.245, 5.109, -6.983], [0.307, 5.109, -6.979], [2.572, 1.232, -6.324], [5.091, 1.235, -6.321], [2.572, 3.875, -6.323], [5.09, 3.873, -6.32], [1.277, 3.791, -5.437], [1.278, 1.313, -5.438], [3.831, 1.246, -5.412], [3.83, 3.862, -5.41], [3.835, 2.553, -4.522], [1.277, 2.551, -4.527], [1.279, -0.003, -4.506], [3.831, 5.11, -4.486], [2.561, 2.555, -3.612], [2.55, -0.0, -3.606], [5.107, 2.555, -3.61], [5.114, -0.0, -3.608], [2.555, 3.832, -2.71], [2.555, 1.278, -2.71], [5.11, 3.832, -2.71], [5.11, 1.278, -2.71], [3.832, 1.278, -1.807], [3.832, 3.832, -1.807], [1.278, 1.278, -1.807], [1.278, 3.832, -1.807], [3.832, 2.555, -0.903], [3.832, 5.11, -0.903], [1.278, 2.555, -0.903], [1.278, 5.11, -0.903], [0.0, 0.0, 0.0], [0.0, 2.555, 0.0], [2.555, 0.0, 0.0], [2.555, 2.555, 0.0], [0.0, 1.278, 0.903], [0.0, 3.832, 0.903], [2.555, 1.278, 0.903], [2.555, 3.832, 0.903], [1.278, 3.832, 1.807], [1.278, 1.278, 1.807], [3.832, 3.832, 1.807], [3.832, 1.278, 1.807], [1.278, 5.11, 2.71], [1.278, 2.555, 2.71], [3.832, 5.11, 2.71], [3.832, 2.555, 2.71], [2.553, 2.55, 3.61], [2.554, -0.004, 3.612], [0.002, 2.55, 3.61], [0.001, -0.004, 3.613], [2.551, 3.825, 4.513], [2.551, 1.275, 4.513], [0.004, 1.275, 4.514], [0.003, 3.825, 4.514], [3.832, 3.827, 5.413], [3.832, 1.283, 5.413], [1.278, 3.834, 5.423], [1.277, 1.272, 5.421], [3.834, 5.11, 6.294], [3.832, 2.555, 6.316], [1.275, 2.551, 6.336], [1.279, -0.001, 6.329], [5.083, 5.11, 7.22], [2.584, 5.109, 7.22], [2.512, 2.554, 7.247], [0.04, 2.554, 7.248], [2.593, 1.259, 8.132], [5.068, 3.85, 8.132], [5.069, 1.258, 8.133], [2.595, 3.849, 8.132], [3.832, 3.524, 8.79], [3.831, 1.584, 8.789], [1.277, 5.108, 9.77], [3.833, 2.558, 11.025], [3.833, 0.002, 12.518], [1.279, 2.557, 12.67], [3.835, 2.557, 14.662], [1.281, 0.002, 14.632], [3.837, 0.001, 16.6], [1.28, 2.556, 16.6], [1.282, 0.001, 18.525], [3.837, 2.556, 18.579]]}}], "notes_on_the_results": {"notes": ["the search could add or remove atoms at the chemical potentials given, as if from a reservoir, and the interface energy includes what that gained; had the two crystals been their only source, with pure elements left over, the same cells would give 2.94 J/m², or less if those elements reacted in turn"]}, "run_times": ["structure search with the learned potential PET-MAD, 2 runs (86 to 132 atoms): 408 to 936 s each on 16 vCPUs (AMD EPYC, Intel Xeon).", "r²SCAN relaxation in our DFT code (86 atoms): 106 s on 16 vCPUs (Intel Xeon).", "r²SCAN single point in our DFT code (86 atoms): 178 s on 16 vCPUs (Intel Xeon)."]}